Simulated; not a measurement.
{"formula": "RbRhTeO6", "space_group": "P312", "property": "effective masses", "method": {"name": "r²SCAN without spin–orbit coupling or phonons, as the bare bands' conductivity masses, averaged over each edge's carriers at 300 K", "program": "The DFT code and BoltzTraP2 26.3.1"}, "notes": ["A carrier's mass is the harmonic mean over directions.", "The distance to the next band is the least at one k-point, among the states within 0.1 eV of the edge.", "The masses are averaged over magnetic domains.", "Spin–orbit coupling on its heavy atoms can change the masses markedly.", "The moments are held in their order, which a real crystal may have lost at 300 K. Another order, even of nearly the same energy, can halve or double a heavy mass.", "The remaining notes are on the crystal's structure and ground state.", "The magnetic orders were compared without spin–orbit coupling, which is strong on Rh, and can change which is lowest.", "r²SCAN can choose the wrong magnetic order, or give one to a crystal that really has none."], "caution": "Some of these results are doubtful; see the notes after them.", "structure": {"cell": {"a": 5.2, "c": 6.361}, "sites": [["Rb", "1a", 0, 0, 0], ["Rh", "1d", "1/3", "2/3", 0.5], ["Te", "1f", "2/3", "1/3", 0.5], ["O", "6l", 0.3897, 0.0018, 0.6734]], "relaxed_in": "r²SCAN", "starting_structure": "a calculated one from the Alexandria database"}, "values": {"electron_mass_mₑ": 21, "electron_masses_by_direction_mₑ": {"in the ab plane": 20, "along c": 23}, "electron_density_of_states_mass_mₑ": 10, "effective_density_of_conduction_states_at_300_K_per_cm3": 8.1e+20, "distance_to_the_next_conduction_band_of_its_spin_eV": 0.07, "hole_mass_mₑ": 7.0, "hole_masses_by_direction_mₑ": {"in the ab plane": 5.2, "along c": 24}, "hole_density_of_states_mass_mₑ": 6.2, "effective_density_of_valence_states_at_300_K_per_cm3": 3.8e+20, "distance_to_the_next_valence_band_of_its_spin_eV": 0.33}, "ground_state": {"method": "r²SCAN", "program": "dft", "energy_above_hull_meV_per_atom": 50, "magnetic_order": "antiferromagnetic"}, "notes_on_the_results": {"notes": ["The gap of these bands, 0.48 eV, is well under HSE06's, 1.73, but HSE06 can overstate the gaps of such compounds, so either may be the nearer.", "The real crystal may be a metal, without these band edges.", "The magnetic cell is twice as large as the crystal's primitive cell. That folds the bands, so the next band can be the same one, brought from another wavevector.", "The remaining notes are on the crystal's structure and ground state.", "Without a U, the gap in r²SCAN of a compound with moments on an open d shell can be several times too narrow."], "on_the_method": {"known_error": "We have no test on magnets or on bands as narrow as its electrons' and holes', whose masses depend strongly on the functional, and whose real carriers often hop as small polarons."}}, "run_times": {"this_property": ["r²SCAN single point with band energies, 4 runs (18 atoms, 162 k-points, spin-polarised): from 25 s (bands at 62 k-points) to 3.6 min (bands at 320 k-points) on 16 vCPUs, summing to 8.7 min.", "BoltzTraP2, band interpolation and Boltzmann transport (18 atoms, 8 bands, 310 irreducible k-points): 5 s on 4 vCPUs (AMD EPYC).", "Together these used 2.3 vCPU-hours."]}}